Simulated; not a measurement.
{"formula": "PdZn3", "space_group": "I4/mmm", "property": "orbital make-up of the electronic states", "method": {"name": "r²SCAN, with Löwdin's projections of the states", "program": "our DFT code", "known_error": "In our tests on 61 crystals, our DFT code and VASP agreed within 0.05 eV on a centre and 1 point on a share nine times in ten, but another choice of orbitals often changes a share by 10 to 60% of itself, and typically moves a centre by 0.1 eV, or by 0.3 for an early metal's d and 0.7 for a metal's p."}, "notes": ["Our DFT code projects the states on free atoms' orbitals, made orthogonal by Löwdin's method, and our own script averages over energy, so counts and shares are approximate.", "A shell's centre is the mean energy of the middle 80% of its filled states, over all its element's atoms, and its marks are the means around their 10% and 90% points. Its count includes its share of the bonds, so a formally empty shell has one too.", "In our tests against measurement (in arXiv:1505.05245 and arXiv:2007.11150), r²SCAN put the d states of Zn and Cd 1.6 to 3.2 eV too high.", "Energies are from the Fermi level, and states are counted down to −12 eV, or −17 for Zn 3d. A shell may have gaps between its marks, so its centre is a mean and needn't be a level. Weight in a distant band can pull a mark far out, and the centre too.", "Densities of states are of both spins, and are converged to about 5%, except beside narrow peaks and in dips. Those at the Fermi level are averaged over about 0.1 eV, so beside a steep edge they take in its tail."], "caution": "Some of these results are doubtful; see the notes after them.", "structure": {"cell": {"a": 3.711, "c": 8.059}, "sites": [["Pd", "2a", 0, 0, 0], ["Zn", "2b", 0, 0, 0.5], ["Zn", "4d", 0, 0.5, 0.25]], "relaxed_in": "r²SCAN", "starting_structure": "a calculated one from the Materials Project"}, "values": {"filled_shells": {"Pd 4d": {"electrons_per_atom": 9.6, "centre_eV": -3.53, "lower_mark_eV": -5.7, "upper_mark_eV": -2.2}, "Zn 3d": {"electrons_per_atom": 10.0, "centre_eV": -7.7, "lower_mark_eV": -8.3, "upper_mark_eV": -7.1}}, "states_at_the_fermi_level_per_eV_per_atom": 0.2, "mean_states_per_eV_per_atom_in_ranges_from_the_fermi_level": {"−1.5 to 0 eV": 0.3, "−0.3 to 0 eV": 0.23, "0 to 0.3 eV": 0.19, "0 to 1.5 eV": 0.2}, "shares_at_the_fermi_level_percent": {"Pd 4d": 14, "Zn 3d": 2, "the rest": 84}, "states_at_the_fermi_level_per_eV_per_atom_of_its_element": {"Pd 4d": 0.12, "Zn 3d": 0.005}}, "ground_state": {"method": "r²SCAN", "program": "our DFT code", "energy_above_hull_meV_per_atom": 0, "magnetic_order": "none"}, "notes_on_the_results": {"notes": ["Within 1.5 eV of the Fermi level the density of states, per eV and atom and averaged over about 0.1 eV, is highest (0.33) at −0.85 eV. Within 1.5 eV of the Fermi level it is lowest (0.17) at +0.65 eV.", "The rest of the states lies in shells that aren't named, such as most elements' outer s, or in no orbital, as between the atoms. At the Fermi level it is so large that the named shells are a poor description. Most metals' empty p shells aren't projected on, so their neighbours' counts and shares take in part of that weight.", "The remaining notes are on the crystal's structure and ground state.", "Learned potentials relaxed some other structures of this formula and put them higher, and DFT didn't calculate them, so one may still be lower."]}, "run_times": {"this_property": ["Our DFT code, r²SCAN single point with density of states (4 atoms, 11×11×11 k-mesh, 19×19×19 k-mesh for the density of states): 24 s on 4 vCPUs (AMD EPYC)."]}}